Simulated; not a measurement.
{"formula": "SrTiRuO6", "space_group": "P2", "property": "band gap", "method": {"name": "HSE06, without phonons or spin–orbit coupling", "program": "dft", "known_error": "In our one test on a magnet of a 4d or 5d metal HSE06's gap was about 2 eV wider than the measured one, and in 44 magnetic insulators of 3d metals it missed by 0.7 eV on average."}, "notes": ["The least direct gap is taken within one spin.", "HSE06's band edges were sought on its k-mesh, at points where the ground state's bands lie at or near their edges, and where its own levels pointed to a narrower gap. So a place that symmetry doesn't fix is usually taken from those bands, and is only rough.", "Coordinates of k are in the reciprocal axes of the conventional cell.", "The remaining notes are on the crystal's structure and ground state.", "Without a U, r²SCAN can turn an insulating oxide or halide with moments into a metal.", "r²SCAN can give a metal moments that are too large, or that the real one lacks, and can choose the wrong order."], "caution": "Some of these results are doubtful; see the notes after them.", "structure": {"cell": {"a": 5.117, "b": 8.967, "c": 5.34, "beta": 90.66}, "sites": [["Sr", "1a", 0, 0, 0], ["Sr", "1c", 0.5, 0.4799, 0], ["Ti", "1b", 0, 0.3413, 0.5], ["Ti", "1d", 0.5, 0.8119, 0.5], ["Ru", "1b", 0, 0.6648, 0.5], ["Ru", "1d", 0.5, 0.1499, 0.5], ["O", "2e", 0.1265, 0.4976, 0.3009], ["O", "2e", 0.1769, 0.8094, 0.3031], ["O", "2e", 0.2158, 0.1872, 0.2936], ["O", "2e", 0.2998, 0.2917, 0.704], ["O", "2e", 0.3159, 0.6785, 0.7043], ["O", "2e", 0.3799, 0.994, 0.6981]], "relaxed_in": "r²SCAN", "starting_structure": "a calculated one from the Alexandria database"}, "values": {"band_gap_eV": 0.43, "gap_type": "indirect", "valence_top_at": "near k = (0.25, 0.5, −0.25)", "conduction_bottom_at": "zone-boundary point k = (0, 0.5, 0)", "least_direct_gap_eV": 0.5, "least_direct_gap_at": "zone-boundary point k = (0, 0.5, 0)"}, "ground_state": {"method": "r²SCAN", "program": "dft", "energy_above_hull_meV_per_atom": 72, "band_gap_eV": 0.0, "magnetic_order": "ferromagnetic", "kind_of_order_is_decided_in_this_method": false}, "notes_on_the_results": {"notes": ["Both edges belong to the majority spin.", "HSE06 can hold up moments and open a false gap in a compound of a 4d or 5d metal that is really a metal, as many ruthenates and molybdates are.", "The remaining notes are on the crystal's structure and ground state.", "The crystal's relaxation began in space group P312 with 9 atoms in the primitive cell, and didn't keep that symmetry.", "The magnetic order is undecided, since the lowest states are too close to rank with confidence.", "The ground state leaves out spin–orbit coupling, which is strong on Ru, and can change or remove the moments, and with them the order and any gap."]}, "run_times": {"this_property": ["HSE06 single point with band energies, 3 runs (18 atoms, 64 k-points, spin-polarised): from 1.9 min (bands at 5 k-points) to 2.1 min (bands at 4 k-points) on 16 vCPUs (AMD EPYC), summing to 6.1 min.", "PBEsol+U single point, 6 runs (18 atoms, 12 k-points, spin-polarised): 11 to 15 s each on 4 vCPUs (AMD EPYC), summing to 76 s.", "PBEsol+U search for the lowest filling of the orbitals (18 atoms, 12 k-points, spin-polarised, light settings): 65 s on 4 vCPUs (AMD EPYC).", "Together these used 1.8 vCPU-hours."]}}